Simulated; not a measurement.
{"formula": "C5H8N10", "space_group": "P2_1", "property": "relaxed structure and formation energy", "method": {"name": "r²SCAN+rVV10", "program": "dft", "known_error": "On molecular and organic crystals with hydrogen in our tests, none with a Hubbard U, it put 14 formation energies 0.1 eV per atom below their measured enthalpies, and made volumes 5% too small, on average. Its competing phases and elements may have used any of our builds. Put on one zero, their energies agreed within 0.13 meV per atom in nine of ten, but about one magnetic run in fifty ended in another state."}, "notes": ["The hull is built from a list of measured and predicted phases of these elements, in the same method. Most of those were relaxed by a learned potential and then loosely by DFT, which in a few left the potential's cell as it was.", "The formation energy leaves out zero-point energy, which matters with so much hydrogen, and in our tests those of compounds rich in N–H bonds lay 0.06 to 0.19 eV per atom below their measured enthalpies.", "The cohesive energy is relative to free atoms, and not to free molecules.", "An organic compound can lie far above the hull and still keep, since its bonds change only over high barriers.", "The groups are judged by their atoms' distances, and leave out bonds to metals.", "A label such as C1 counts that element's sites, in the structure's order.", "The formation energy is relative to graphite, H₂ molecules and N₂ molecules.", "Our list of phases has no other structure of this formula, so none was compared.", "In a crystal of molecules, the gap in r²SCAN+rVV10 was typically 35 to 45% narrower than by G₀W₀ in our tests."], "caution": "Some of these results are doubtful; see the notes after them.", "values": {"formation_energy_eV_per_atom": 0.085, "energy_above_hull_meV_per_atom": 290, "cohesive_energy_eV_per_atom": 4.49, "band_gap_eV": 3.46, "gap_is_direct": true, "least_direct_gap_eV": 3.46, "density_g_per_cm3": 1.53, "volume_Å3_per_atom": 9.81, "magnetic_order": "none", "covalent_groups_of_non_metals_per_formula_unit": {"C4N5": 1, "CH8N5": 1}, "dimensions_of_bonding": 0, "is_polar": true, "nearest_neighbours_Å": {"H–N": 1.01, "C–N": 1.16, "N–N": 1.32}, "neighbours": {"C1 and C2": "1 N at 1.16 Å and 1 C at 1.40 to 1.41 Å (N–C–C 178 to 179°)", "C3": "3 N (1 at 1.32, 1 at 1.33 and 1 at 1.34 Å)", "C4 and C5": "1 N at 1.35 Å and 2 C at 1.40 to 1.41 Å", "H1, H3, H5 and H7": "1 N at 1.01 to 1.02 Å, facing 1 N at 2.29 to 2.48 Å (N–H···N 125 to 140°)", "H2, H4 and H6": "1 N at 1.02 Å, facing 1 N at 2.13 to 2.17 Å (N–H···N 136 to 164°)", "H8": "1 N at 1.02 Å, facing 1 N at 1.84 Å (N–H···N 167°)", "N1 and N5": "1 C at 1.16 Å", "N2 and N3": "1 H at 1.02 Å, 1 C at 1.33 to 1.34 Å and 1 N at 1.40 Å (C–N–N 118 to 119°)", "N4 and N6": "2 H at 1.02 Å (107° apart) and 1 N at 1.40 Å", "N7 and N10": "1 N at 1.32 to 1.33 Å and 1 C at 1.35 Å (N–N–C 107°)", "N8": "2 H at 1.01 and 1.02 Å (120° apart) and 1 C at 1.32 Å", "N9": "2 N at 1.32 and 1.33 Å (112° apart)"}, "lowest_mixture_of_other_formulas": [{"formula": "C3H6N6", "space_group": "P2_1/c", "share_of_atoms": 0.87, "formation_energy_eV_per_atom": -0.23}, {"formula": "N2", "space_group": "P4_2/mnm", "share_of_atoms": 0.087, "formation_energy_eV_per_atom": -0.047, "structure_is_from": "the Materials Project"}, {"formula": "C", "share_of_atoms": 0.043}], "energy_above_that_mixture_meV_per_atom": 290}, "measured": ["Measured at 200 K: a = 3.773 Å, b = 15.683 Å, c = 8.342 Å and β = 101.80° (Inorganic Chemistry, 2009; COD 4301456). The relaxed volume is 6.6% smaller. In the measured cell, the relaxed fractional coordinates put every atom but H within 0.16 Å of its measured place, and every H within 0.30 Å. A measured place of H is often rough, above all where it was found with X-rays, which hardly see H and put it too near the atom that it is bonded to.", "Measured: volume 10.50 Å³/atom (200 K, diffraction)."], "structure": {"cell": {"a": 3.537, "b": 15.835, "c": 8.249, "beta": 102.4}, "sites": [["C", "2a", 0.0185, 0, 0.0602], ["C", "2a", 0.1055, 0.3172, 0.101], ["C", "2a", 0.13, 0.2141, 0.596], ["C", "2a", 0.1938, 0.4756, 0.0968], ["C", "2a", 0.2503, 0.3952, 0.1685], ["H", "2a", 0.0911, 0.884, 0.3076], ["H", "2a", 0.1227, 0.0907, 0.5241], ["H", "2a", 0.0989, 0.6678, 0.7439], ["H", "2a", 0.2122, 0.7998, 0.5538], ["H", "2a", 0.2275, 0.4056, 0.5808], ["H", "2a", 0.4414, 0.6152, 0.6819], ["H", "2a", 0.4654, 0.2528, 0.8103], ["H", "2a", 0.4868, 0.1435, 0.7729], ["N", "2a", 0.0201, 0.754, 0.9574], ["N", "2a", -0.0099, 0.148, 0.5002], ["N", "2a", 0.0094, 0.2916, 0.5462], ["N", "2a", 0.1379, 0.3601, 0.6511], ["N", "2a", 0.1936, 0.0187, 0.1905], ["N", "2a", 0.2562, 0.6648, 0.6541], ["N", "2a", 0.3872, 0.5305, 0.2095], ["N", "2a", 0.3848, 0.2026, 0.7364], ["N", "2a", 0.4475, 0.9865, 0.6579], ["N", "2a", 0.4757, 0.4046, 0.3218]], "relaxed_in": "r²SCAN+rVV10", "before_relaxation": {"source": "a measured one from the Crystallography Open Database", "space_group": "P2_1", "cell": {"a": 3.773, "b": 15.683, "c": 8.342, "beta": 101.8}, "sites": [["C", "2a", 0.025, 0, 0.0533], ["C", "2a", 0.1165, 0.314, 0.1053], ["C", "2a", 0.1479, 0.2174, 0.5988], ["C", "2a", 0.1972, 0.4746, 0.1023], ["C", "2a", 0.2598, 0.3944, 0.1703], ["H", "2a", 0.051, 0.8828, 0.316], ["H", "2a", 0.102, 0.0998, 0.533], ["H", "2a", 0.127, 0.6548, 0.726], ["H", "2a", 0.165, 0.7998, 0.539], ["H", "2a", 0.29, 0.4038, 0.582], ["H", "2a", 0.42, 0.6228, 0.65], ["H", "2a", 0.455, 0.2548, 0.797], ["H", "2a", 0.493, 0.1518, 0.771], ["N", "2a", 0.0072, 0.7512, 0.95], ["N", "2a", 0.0174, 0.1498, 0.5061], ["N", "2a", 0.0247, 0.2948, 0.5507], ["N", "2a", 0.1741, 0.3645, 0.6483], ["N", "2a", 0.201, 0.0187, 0.1797], ["N", "2a", 0.2483, 0.665, 0.6418], ["N", "2a", 0.39, 0.5306, 0.2104], ["N", "2a", 0.3998, 0.2067, 0.7365], ["N", "2a", 0.4344, 0.9857, 0.6599], ["N", "2a", 0.494, 0.4026, 0.32]]}}, "notes_on_the_results": {"notes": ["DFT reaches this structure both by itself and after a learned potential has taken the relaxation's first steps. No distortion of lower symmetry was looked for, except any that an order of spins or orbitals brings, so the crystal may be unstable against one.", "Its volume ends 7% smaller and its cell's a ends 6% shorter than in the measured structure from which it began. The calculation leaves out thermal and zero-point expansion.", "The strongest bonds, judged by their lengths, form separate CH₈N₅ and C₄N₅ groups, and the shortest contact between those is H–N at 1.84 Å. Between atoms other than H it is N–N at 2.85 Å.", "The relaxed crystal is itself among the listed phases, and the Materials Project or the COD lists a sample in its space group.", "No moments survive from a start with parallel spins.", "The band gap is direct, at the zone-boundary point k = (0.5, 0, −0.5). The conduction bands are as low at the zone-boundary point k = (0.5, 0, 0), to within 0.01 eV. Here k is in the reciprocal axes of the conventional cell."]}, "run_times": {"relaxation_and_ground_state": ["The learned potential PET-MAD, first guess at the structure, which DFT may not use (46 atoms): 37 s on 4 vCPUs (AMD EPYC).", "r²SCAN+rVV10 single point, 2 runs (46 atoms, 20 k-points, spin-polarised): 15 to 17 s each on 16 vCPUs (AMD EPYC).", "r²SCAN+rVV10 relaxation, 5 runs (46 atoms): from 11 s (24 k-points, 2 steps) to 33 s (20 k-points, 15 steps) on 16 vCPUs (AMD EPYC), summing to 97 s.", "r²SCAN+rVV10 single point with band energies, 2 runs (46 atoms, 24 k-points): 13 s (bands at 22 k-points) and 20 s (bands at 65 k-points) on 16 vCPUs (AMD EPYC).", "Together these used 46 vCPU-minutes."]}}